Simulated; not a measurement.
{"formula": "KSrCeCl6", "space_group": "P-31c", "property": "effective masses", "method": {"name": "r²SCAN+U without spin–orbit coupling or phonons, as the bare bands' conductivity masses, averaged over each edge's carriers at 300 K", "program": "The DFT code and BoltzTraP2 26.3.1"}, "notes": ["A carrier's mass is the harmonic mean over directions.", "The distance to the next band is the least at one k-point, among the states within 0.1 eV of the edge.", "A density-of-states mass is that of one band with both spins which would hold as many carriers.", "Spin–orbit coupling splits a degenerate valence top, and can make the holes' density-of-states mass lighter.", "The moments are held in their order, which a real crystal may have lost at 300 K. Another order, even of nearly the same energy, can halve or double a heavy mass.", "Values are capped at 50 mₑ. A heavier mass is only rough, and the interpolation's noise can make it far too light.", "These masses can depend strongly on the U, and with the same U two codes differed by a quarter in one of our tests. Real carriers in such a crystal may hop as small polarons, which are left out.", "The remaining notes are on the crystal's structure and ground state.", "In our tests on UO₂, CeO₂ and CeF₃, the gap in r²SCAN+U was about 1 to 3 eV too narrow (against the measured gaps in Chen and Kaltsoyannis, J. Phys. Chem. C 126, 11426, 2022; Lukens et al., Chemical Science, 2023; and Itoh et al., Journal of Luminescence, 2009).", "r²SCAN+U can choose the wrong magnetic order, or give one to a crystal that really has none."], "caution": "Some of these results are doubtful; see the notes after them.", "structure": {"cell": {"a": 7.466, "c": 12.858}, "sites": [["K", "2b", 0, 0, 0], ["Sr", "2c", "1/3", "2/3", 0.25], ["Ce", "2d", "2/3", "1/3", 0.25], ["Cl", "12i", 0.0125, 0.3666, 0.6318]], "relaxed_in": "r²SCAN+U (U = 1 eV on Ce)", "starting_structure": "a calculated one from the Alexandria database"}, "values": {"electron_mass_mₑ": "over 50", "electron_masses_by_direction_mₑ": {"in the ab plane": "over 50", "along c": "over 50"}, "electron_density_of_states_mass_mₑ": 40, "effective_density_of_conduction_states_at_300_K_per_cm3": 6.3e+21, "conduction_bottom_at": "M", "distance_to_the_next_conduction_band_of_its_spin_eV": 0.0, "distance_to_the_conduction_bottom_of_the_other_spin_eV": 0.82, "hole_mass_mₑ": "over 50", "hole_masses_by_direction_mₑ": {"in the ab plane": "over 50", "along c": "over 50"}, "hole_density_of_states_mass_mₑ": 25, "effective_density_of_valence_states_at_300_K_per_cm3": 3.1e+21, "valence_top_at": "M", "distance_to_the_next_valence_band_of_its_spin_eV": 0.0, "distance_to_the_valence_top_of_the_other_spin_eV": 2.19}, "ground_state": {"method": "r²SCAN+U", "program": "dft", "energy_above_hull_meV_per_atom": 52, "magnetic_order": "ferromagnetic", "kind_of_order_is_decided_in_this_method": false}, "notes_on_the_results": {"notes": ["Electrons, whose edge lies at M: 2500 mₑ in the ab plane and 2400 along c, with a harmonic mean of 2400. Their density-of-states mass, that of one band with both spins which would hold as many carriers as all their valleys do, is 39.7 mₑ. Four bands of one spin meet at the edge, to within 5 meV. The other spin's edge lies about 0.82 eV higher.", "Holes, whose edge lies at M: over 100000 mₑ in the ab plane and 85000 along c, with a harmonic mean of over 100000. Their density-of-states mass, that of one band with both spins which would hold as many carriers as all their valleys do, is 25.0 mₑ. Two bands of one spin meet at the edge, to within 5 meV. The other spin's edge lies about 2.19 eV lower.", "The gap of these bands, 2.17 eV, is well under HSE06's, 4.87, so their edges may be other states than the real ones, or have other shapes.", "The conduction band may be cerium's 4f, which r²SCAN misplaces.", "A check of the slopes at some points suggests that the interpolation makes the electrons about 8% too heavy.", "A check of the slopes at some points suggests that the interpolation makes the holes about 7% too light.", "The remaining notes are on the crystal's structure and ground state.", "The magnetic order is undecided, since the lowest states are too close to rank with confidence. The spins lie 7.5 Å or more apart and hardly couple, so they would be paramagnetic at all but the lowest temperatures."], "on_the_method": {"known_error": "We have no test on magnets or on bands as narrow as its electrons' and holes', whose masses depend strongly on the functional and the U, and whose real carriers often hop as small polarons."}}, "run_times": {"this_property": ["r²SCAN+U single point with band energies, 5 runs (18 atoms, 75 k-points, spin-polarised): from 25 s (bands at 2 k-points) to 5.5 min (bands at 320 k-points) on 16 vCPUs (Intel Xeon), summing to 12 min.", "BoltzTraP2, band interpolation and Boltzmann transport (18 atoms, 8 bands, 24 irreducible k-points): 3 s on 4 vCPUs (Intel Xeon).", "Together these used 3.1 vCPU-hours."]}}